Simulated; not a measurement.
{"formula": "TaVB4", "space_group": "Immm", "property": "electric field gradients and quadrupole couplings", "method": {"name": "r²SCAN", "program": "dft", "known_error": "In our tests on 74 crystals, none a known magnet or with a U, 83 quadrupole couplings lay typically 10% from the measured ones, but small ones can be far off, and in four salts with nearly degenerate d orbitals Fe's Mössbauer splittings were mostly 1.6 to 3 times too large."}, "notes": ["The gradients are for atoms at rest. Vzz is the tensor's principal value of largest size. A coupling is the size of eQVzz/h, for the isotope's tabulated quadrupole moment Q (Stone, IAEA, INDC(NDS)-0833, 2021).", "Spin–orbit coupling is left out, which can move the gradients at and beside Ta. In our tests it moved some heavy elements' by next to nothing, and Bi's in Bi₂Se₃ by over half.", "The gradients are those of the magnetic state, whose order, uneven filling of the orbitals or slight distortion can give a site a gradient or an asymmetry that the structure's symmetry forbids. Where it makes a site's atoms differ, the largest is given. An NQR line leaves out the hyperfine field of that order, which would split it.", "The remaining notes are on the crystal's structure and ground state.", "r²SCAN can give a metal moments that are too large, or that the real one lacks, and can choose the wrong order."], "caution": "Some of these results are doubtful; see the notes after them.", "structure": {"cell": {"a": 3.041, "b": 5.266, "c": 6.42}, "sites": [["Ta", "2a", 0, 0, 0], ["V", "2c", 0.5, 0.5, 0], ["B", "8l", 0, 0.3333, 0.2473]], "relaxed_in": "r²SCAN", "starting_structure": "a calculated one from the Open Quantum Materials Database"}, "values": {"sites": {"Ta": {"Vzz_1e21_V_per_m2": 6.63, "asymmetry": 0.23, "isotope": "181Ta", "quadrupole_coupling_size_MHz": 508, "highest_NQR_line_MHz": 108}, "V": {"Vzz_1e21_V_per_m2": 1.71, "asymmetry": 0.5, "isotope": "51V", "quadrupole_coupling_size_MHz": 2.15, "highest_NQR_line_MHz": 0.449}, "B": {"Vzz_1e21_V_per_m2": 0.27, "asymmetry": 0.3, "Vzz_axis": "at 64° to its shortest bond (to B)", "isotope": "11B", "quadrupole_coupling_size_MHz": 0.265, "highest_NQR_line_MHz": 0.134}}}, "ground_state": {"method": "r²SCAN", "program": "dft", "energy_above_hull_meV_per_atom": 42, "magnetic_order": "antiferromagnetic"}, "notes_on_the_results": {"notes": ["By Löwdin's projections, B's p orbital along the axis of Vzz holds 0.91 electrons, and the two across it 0.88 each on average. These counts move charge from anions to cations, so they compare only between sites with like neighbours, and to about 0.03 electron. In our tests an imbalance of under 0.2 electron followed the gradient poorly.", "At Ta and V, a coarser mesh of k-points may change the gradient by up to a quarter, or by 0.04 × 10²¹ V/m² where it is small.", "The remaining notes are on the crystal's structure and ground state.", "Another structure of this formula, one from the Materials Project in space group P6/mmm, lies 6 meV per atom below the crystal."]}, "run_times": {"this_property": ["r²SCAN single point with electric field gradients, 2 runs (12 atoms, spin-polarised): 42 s (864 k-points) and 66 s (1,944 k-points) on 16 vCPUs (AMD EPYC).", "r²SCAN single point (12 atoms, 1,024 k-points, spin-polarised): 60 s on 16 vCPUs (Intel Xeon).", "Together these used 45 vCPU-minutes."]}}